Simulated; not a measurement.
{"reaction": "TiF(NMe2)3 → TiF(NMe2)2 + NMe2", "what": "Loss of NMe2 from tris(dimethylamido)fluorotitanium as a radical, in the gas", "ligands": {"NMe2": "dimethylamido"}, "about": "Each species is calculated as one uncharged molecule in vacuum, in its lowest form found, whatever its form in a real solid, liquid or vapour. Molecules are chosen to fill series, and some have never been made.", "series": ["Loss of NMe2 from MF(NMe2)3 as a radical, in the gas", "Loss of X from TiFX3 as a radical, in the gas", "Loss of NMe2 from Ti(NMe2)3Z as a radical, in the gas"], "method": {"program": "The DFT code, in Gaussian basis sets, with all electrons and scalar relativity (X2C).", "structures": "Shapes, conformers and spins were searched with the learned potential OrbMol-v2. The lowest few of each spin were then relaxed in PBE0-D3(BJ), which also gave the harmonic vibrations. That used x2c-TZVPPall on C and H, and the energies' basis on other atoms.", "energies": "Single points on those structures, each with a search for lower electronic states, in x2c-TZVPPall (quadruple zeta from K on) with added diffuse functions, and with no counterpoise correction. Open shells are unrestricted, and so is a singlet where that lowers it. Each species has the spin that is lowest in ωB97M-V, which is the main method. ωB97M(2) is a double hybrid. Its second-order term can fail badly for a partly filled d shell, above all in the first row.", "CCSD(T)": "On restricted Hartree–Fock orbitals, in x2c-TZVPPall, plus MP2's change on going to x2c-QZVPPall with added diffuse functions. Hf to Hg instead have cc-pwCVTZ-PP and cc-pwCVQZ-PP, with core potentials. The valence is correlated, with any shells just under it, and the rest is frozen. It isn't extrapolated to a complete basis.", "thermal_terms": "An ideal gas at 1 bar, of rigid rotors with PBE0-D3(BJ)'s unscaled harmonic vibrations. The entropy of modes under about 100 cm⁻¹ is damped by Grimme's formula. Only one conformer counts, so entropies and free energies of floppy molecules are rough. All the methods share these terms, and the spin–orbit shift.", "charges_and_bond_orders": "Intrinsic charges and spin populations come from the DFT code's own form of intrinsic atomic orbitals, and bond orders are Wiberg–Mayer indices in similar orbitals.", "spin_orbit_coupling": "Only degenerate radicals' first-order lowering is counted, from their PBE0 orbitals, or for a free atom from the DFT code's built-in PBE atom."}, "check_against_measurements": "This reaction counts as unchecked, as the check had too few cases like it. On 30 measured transition metals' bond enthalpies (nearly all to F, Cl or methyl, and none of them to Zr or Hf), ωB97M-V is off by a mean of 18 kJ/mol (4.8%), and passes the marks that were set beforehand.", "check_of_the_search": "Of 139 random reactions that were searched again, with 2.5 times the effort and other random starts, 0 of 263 species and 2 of 32 saddles came out over 4 kJ/mol lower. The largest fall in a barrier was 41 kJ/mol (13%). The reaction enthalpies moved by a mean of 0.1 kJ/mol (0.04%). That leaves out 1 whose repeat hadn't ended.", "doubts": ["Some of these results are doubtful; see the notes after them."], "products_less_reactants": {"enthalpy_at_298_K_kJ_per_mol": {"ωB97M-V": 310.3, "PBE0-D3(BJ)": 309.8, "r²SCAN-D4": 321.5, "ωB97M(2)": 335.7, "CCSD(T)": 342.9}, "agreement": "The 5 values agree on its sign. They span 33 kJ/mol, or 11% of ωB97M-V's.", "its_parts_kJ_per_mol": {"ωB97M-V electronic energy": 321.1, "spin–orbit shift": 0.0, "PBE0-D3(BJ) zero-point energy": -12.8, "heating to 298 K": 2.0}, "PBE0-D3(BJ)_entropy_at_298_K_J_per_mol_K": 200, "ωB97M-V_Gibbs_energy_at_1_bar_kJ_per_mol": {"298 K": 251, "500 K": 209, "700 K": 169}, "D3(BJ)_dispersion's_part_of_PBE0's_value_kJ_per_mol": 20.7}, "the_broken_bond_in_PBE0-D3(BJ)": {"ligand": "NMe2", "distances_Å": {"Ti–N": 1.882}, "bond_order": 1.01, "relaxed_force_constant_N_per_m": 326, "ligand's_intrinsic_charge_e": -0.28, "ligand's_Bader_charge_e": -0.48, "electronic_energy_to_part_the_unrelaxed_fragments_kJ_per_mol": 355, "their_relaxation_afterwards_kJ_per_mol": {"the rest": -33, "the ligand": -1}}, "ceilings_on_the_rate": {"method": "A rough ceiling, as no path was searched: the equilibrium constant, times the rate at which the two products would rejoin if every collision of hard spheres 5 Å across did so, and at most kT/h. A barrier to rejoining, a change of spin or the need to line up makes the real rate lower, perhaps by powers of ten. It's the forward rate alone, in the high-pressure limit, so a small molecule at a reactor's pressure can be far slower, and a surface far faster. The rates aren't checked against measurements, and an error of 10 kJ/mol changes one 8-fold at 300 °C. The methods share their entropies, whose error can be tenfold too, and isn't in the spread.", "200 °C": {"log10_of_the_rate_per_s": {"ωB97M-V": -13.9, "PBE0-D3(BJ)": -13.9, "r²SCAN-D4": -15.1, "ωB97M(2)": -16.7, "CCSD(T)": -17.5}, "spread_across_methods_in_powers_of_ten": 3.7, "in_ωB97M-V": {"set_by": "the products' parting", "ΔH_kJ_per_mol": 309, "log10_of_the_prefactor_of_exp(−ΔH/RT)_per_s": 20.2}}, "300 °C": {"log10_of_the_rate_per_s": {"ωB97M-V": -8.0, "PBE0-D3(BJ)": -7.9, "r²SCAN-D4": -9.0, "ωB97M(2)": -10.3, "CCSD(T)": -10.9}, "spread_across_methods_in_powers_of_ten": 3.0, "in_ωB97M-V": {"set_by": "the products' parting", "ΔH_kJ_per_mol": 308, "log10_of_the_prefactor_of_exp(−ΔH/RT)_per_s": 20.1}}, "400 °C": {"log10_of_the_rate_per_s": {"ωB97M-V": -3.8, "PBE0-D3(BJ)": -3.7, "r²SCAN-D4": -4.6, "ωB97M(2)": -5.8, "CCSD(T)": -6.3}, "spread_across_methods_in_powers_of_ten": 2.6, "in_ωB97M-V": {"set_by": "the products' parting", "ΔH_kJ_per_mol": 306, "log10_of_the_prefactor_of_exp(−ΔH/RT)_per_s": 20.0}}}, "species": [{"species": "TiF(NMe2)3", "name": "tris(dimethylamido)fluorotitanium", "formula": "C6H18FN3Ti", "spin": "singlet", "starts_relaxed": {"by the learned potential": 32, "by DFT, until clearly higher": 1}, "in_PBE0-D3(BJ)": {"bonds_to_the_centre": [{"ligand": "F", "count": 1, "distances_Å": {"Ti–F": 1.807}, "bond_order": 0.71, "relaxed_force_constant_N_per_m": 344, "ligand's_intrinsic_charge_e": -0.56}, {"ligand": "NMe2", "count": 3, "distances_Å": {"Ti–N": 1.881}, "bond_order": 1.01, "relaxed_force_constant_N_per_m": 326, "ligand's_intrinsic_charge_e": -0.28}], "angles_degrees": {"F–Ti–N": [112], "N–Ti–N": [107]}, "centre's_charge_e": {"intrinsic": 1.41, "Bader": 2.17}, "dipole_moment_D": 2.25, "highest_filled_level_eV": -6.18, "orbital_gap_eV": 5.61, "zero_point_energy_kJ_per_mol": 648.9, "entropy_at_298_K_J_per_mol_K": 537, "strongest_harmonic_infrared_bands_[cm⁻¹,km/mol]": [[610, 208], [991, 424], [1298, 156], [2976, 612], [3013, 214]], "atoms_Å": "Ti 0.000 0.000 0.000; F 0.460 0.809 -1.548; C -0.142 1.371 2.696; N -0.520 1.239 1.317; C -1.429 2.270 0.873; H 0.554 0.580 2.975; H -1.017 1.304 3.359; H 0.339 2.339 2.894; H -0.997 3.272 0.994; H -1.673 2.146 -0.187; H -2.373 2.243 1.434; C -1.341 -2.068 -1.368; N -1.440 -1.190 -0.227; C -2.657 -1.359 0.517; H -2.172 -1.916 -2.071; H -1.349 -3.125 -1.065; H -0.412 -1.892 -1.919; H -2.688 -0.663 1.355; H -3.543 -1.183 -0.111; H -2.743 -2.379 0.917; C 1.470 -2.335 1.246; N 1.422 -0.997 0.724; C 2.705 -0.336 0.730; H 2.169 -2.966 0.679; H 1.804 -2.344 2.293; H 0.482 -2.794 1.202; H 2.630 0.668 0.301; H 3.099 -0.231 1.750; H 3.449 -0.888 0.140"}}, {"species": "TiF(NMe2)2", "name": "bis(dimethylamido)fluorotitanium", "formula": "C4H12FN2Ti", "spin": "doublet", "⟨S²⟩_in_ωB97M-V": 0.754, "starts_relaxed": {"by the learned potential": 32, "by DFT, until clearly higher": 1}, "in_PBE0-D3(BJ)": {"bonds_to_the_centre": [{"ligand": "F", "count": 1, "distances_Å": {"Ti–F": 1.797}, "bond_order": 0.77, "relaxed_force_constant_N_per_m": 357, "ligand's_intrinsic_charge_e": -0.56}, {"ligand": "NMe2", "count": 2, "distances_Å": {"Ti–N": 1.896}, "bond_order": 1.0, "relaxed_force_constant_N_per_m": 315, "ligand's_intrinsic_charge_e": -0.33}], "angles_degrees": {"F–Ti–N": [118], "N–Ti–N": [123]}, "centre's_charge_e": {"intrinsic": 1.22, "Bader": 1.8}, "centre's_intrinsic_spin_population": 1.1, "dipole_moment_D": 2.36, "highest_filled_level_eV": -5.15, "orbital_gap_eV": 4.22, "zero_point_energy_kJ_per_mol": 433.3, "entropy_at_298_K_J_per_mol_K": 457, "strongest_harmonic_infrared_bands_[cm⁻¹,km/mol]": [[612, 131], [698, 170], [992, 293], [2981, 409], [3021, 149]], "atoms_Å": "Ti 0.000 0.000 0.000; F 1.381 0.540 1.014; C 0.975 1.451 -2.280; N -0.093 0.606 -1.794; C -1.091 0.362 -2.801; H 1.721 1.626 -1.501; H 0.596 2.429 -2.604; H 1.490 0.994 -3.137; H -0.664 -0.145 -3.677; H -1.544 1.299 -3.152; H -1.896 -0.267 -2.416; C -1.130 -1.510 2.167; N -1.295 -1.148 0.777; C -2.464 -1.751 0.196; H -1.991 -1.188 2.770; H -1.027 -2.596 2.289; H -0.237 -1.043 2.590; H -2.568 -1.478 -0.856; H -2.417 -2.848 0.248; H -3.380 -1.436 0.713"}}, {"species": "NMe2", "name": "dimethylaminyl radical", "formula": "C2H6N", "smiles": "C[N]C", "spin": "doublet", "⟨S²⟩_in_ωB97M-V": 0.754}], "notes_on_the_results": {"doubts": ["ωB97M-V's reaction energy is 33 kJ/mol below CCSD(T)'s 354 (both electronic), so the main value is unsure."]}, "run_times": ["search over shapes, conformers and spins, with the learned potential OrbMol-v2, 3 runs (9 to 29 atoms): 11 to 185 s each on 4 vCPUs (AMD EPYC).", "PBE0-D3(BJ) relaxations and vibrations, in the DFT code (29 atoms): 123 s on 16 vCPUs (AMD EPYC).", "single points in four functionals, with PBE0's charges and bond orders, in the DFT code (29 atoms): 112 s on 16 vCPUs (AMD EPYC).", "PBE0-D3(BJ) relaxations and vibrations, in the DFT code (20 atoms): 490 s on 8 vCPUs (AMD EPYC).", "single points in four functionals, with PBE0's charges and bond orders, in the DFT code (20 atoms): 312 s on 8 vCPUs (AMD EPYC).", "PBE0-D3(BJ) relaxations and vibrations, in the DFT code (9 atoms): 16 s on 4 vCPUs (AMD EPYC).", "single points in four functionals, with PBE0's charges and bond orders, in the DFT code (9 atoms): 31 s on 4 vCPUs (AMD EPYC).", "CCSD(T) in a triple-zeta basis, and MP2 in a quadruple-zeta one, in the DFT code, 2 runs (20 to 29 atoms): 49 to 73 s each on one H200.", "CCSD(T) in a triple-zeta basis, and MP2 in a quadruple-zeta one, in the DFT code (9 atoms): 28 s on 8 vCPUs (AMD EPYC).", "PBE0-D3(BJ) single points of the two unrelaxed fragments, in the DFT code (20 atoms): 26 s on 8 vCPUs (AMD EPYC)."]}